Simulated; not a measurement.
{"formula": "CuSO4", "space_group": "Pnma", "property": "the electronic and static permittivities, Born charges and optical vibrations at Γ", "method": {"name": "the dielectric response, starting from the crystal as relaxed in r²SCAN", "program": "our DFT code", "run_in": "PBEsol+U", "as_run": ["Perturbation theory here doesn't take r²SCAN with spin, so the crystal was relaxed again in PBEsol+U, with a U of 7 eV on Cu. Its cell is then the same size, and its gap on the k-mesh is 1.71 eV."], "by_quantity": ["birefringence: PBEsol+U, of the electrons alone, at long wavelengths, on the crystal relaxed again in that, with a U of 7 eV on Cu; in size", "electronic permittivity, static permittivity: PBEsol+U, on the crystal relaxed again in that, with a U of 7 eV on Cu", "refractive index: PBEsol+U, of the electrons alone, at long wavelengths, on the crystal relaxed again in that, with a U of 7 eV on Cu"], "in_general": "Perturbation theory gives the electronic permittivity and Born charges, without dispersion corrections. Where it can't take the ground state's functional, the crystal is relaxed in another. Harmonic vibrations give the ions' part. Against measurements, r²SCAN's electronic permittivity was typically 5% off (HSE06's 2%), at worst 31% high or 66% low, and the top frequency 3%. Across 120 crystals, r²SCAN's static permittivity was typically 4% off below 20, and 21% above. Our DFT code gives the electrons' response and force constants. A repeat uses VASP. Our own scripts take slopes where VASP gives only forces or Berry phases, impose symmetry and sum rules, find the modes, and apply Gonze and Lee's formulas.", "caveats": ["In our tests on other crystals, without a U, PBEsol's electronic permittivity was typically 10% above measurement, and more at narrow gaps."]}, "notes": ["Our DFT code calculated the response to a field and the vibrations at Γ by perturbation theory in PBEsol+U, for the relaxed crystal, in its magnetic order."], "values": {"electronic_permittivity": 3.76, "static_permittivity": 8.6, "refractive_index": 1.939, "birefringence": 0.058, "lowest_optical_vibration_at_Γ_in_cm⁻¹": 62, "highest_vibration_at_Γ_without_the_longitudinal_shift_in_cm⁻¹": 1164, "highest_vibration_at_Γ_with_the_longitudinal_shift_in_cm⁻¹": 1249}, "structure": {"cell": {"a": 8.385, "b": 6.662, "c": 4.878}, "sites": [["Cu", "4a", 0, 0, 0], ["S", "4c", 0.1837, 0.25, 0.447], ["O", "4c", 0.1305, 0.25, 0.7304], ["O", "4c", 0.3662, 0.25, 0.4332], ["O", "8d", 0.1334, 0.0651, 0.3059]], "relaxed_in": "r²SCAN", "starting_structure": "a measured one from the Crystallography Open Database"}, "notes_on_the_results": {"notes": ["Perturbation theory here doesn't take r²SCAN with spin, so the crystal was relaxed again in PBEsol+U, with a U of 7 eV on Cu. Its cell is then the same size, and its gap on the k-mesh is 1.71 eV. In our tests on other crystals, without a U, PBEsol's electronic permittivity was typically 10% above measurement, and more at narrow gaps.", "Electronic permittivity ε∞, with the ions held: 3.84 along a, 3.82 along b and 3.61 along c, with a mean of 3.76. Well below the gap and above the vibrations, the mean gives a refractive index of 1.939, and the birefringence is 0.058.", "Born charges in e, as means over directions: Cu +2.38 (principal values +2.04, +2.41 and +2.69), S +4.09 (principal values +3.72, +3.91 and +4.65), O1 −1.58 (principal values −2.65, −1.17 and −0.91), O2 −1.74 (principal values −3.03, −1.40 and −0.77), O3 −1.58 (principal values −2.99, −0.92 and −0.84).", "Static permittivity, with the ions free and the cell held: 9.12 along a, 8.87 along b and 7.95 along c, with a mean of 8.65. Of the 4.89 that the ions add to the mean, 0.70 comes from the vibration at 130 cm⁻¹ (kinetic energy 59% Cu and 35% O), 0.67 from that at 68 cm⁻¹ (91% Cu) and 0.60 from that at 148 cm⁻¹ (77% Cu and 20% O). The polar vibrations' mean frequency, weighted by what each adds and taken over inverse squares, is 132 cm⁻¹.", "Optical vibrations at Γ, without the longitudinal shift, run from 62 to 1164 cm⁻¹, and number 69. The lowest one's kinetic energy is 95% Cu, and the highest one's 55% O and 45% S. With the field that a long polar wave brings, the highest frequency in any direction is 1249 cm⁻¹."]}, "run_times": {"this_calculation": ["Our DFT code, PBEsol+U single point, 4 runs (24 atoms, spin-polarised): from 10 s (24 k-points, light settings) to 29 s (36 k-points) on 4 vCPUs (AMD EPYC), summing to 71 s.", "Our DFT code, PBEsol+U single point (24 atoms, 144 k-points, spin-polarised): 37 s on 16 vCPUs (AMD EPYC).", "Our DFT code, PBEsol+U search for the lowest filling of the orbitals, 2 runs (24 atoms, 12 k-points, spin-polarised, light settings): 8 to 33 s each on 4 vCPUs (AMD EPYC).", "Our DFT code, PBEsol+U relaxation (24 atoms, 36 k-points, spin-polarised, 8 steps): 84 s on 16 vCPUs (Intel Xeon).", "Our DFT code, PBEsol+U single point with band energies, 3 runs (24 atoms, 144 k-points, spin-polarised): from 36 s (bands at 96 k-points) to 48 s (bands at 10 k-points) on 16 vCPUs, summing to 2.2 min.", "Our DFT code, PBEsol+U DFPT Γ-point phonons, permittivity and Born charges with their ground state (24 atoms, 60 k-points, 240-point k-mesh for the field's response in a reduced basis, spin-polarised): 49 min on 16 vCPUs (Intel Xeon).", "Together these used 14 vCPU-hours."]}}